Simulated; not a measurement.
{"formula": "Si2Te3S", "space_group": "Cm", "property": "electric field gradients and quadrupole couplings", "method": {"name": "r²SCAN+rVV10", "program": "dft", "known_error": "In our tests on 74 crystals, 83 quadrupole couplings of various elements lay typically 10% from the measured ones, and within 25% four times in five, though small ones can be far off."}, "notes": ["The gradients are for atoms at rest. Vzz is the tensor's principal value of largest size. A coupling is the size of eQVzz/h, for the isotope's tabulated quadrupole moment Q (Stone, IAEA, INDC(NDS)-0833, 2021). A site's number counts its element's sites in the structure's order.", "Spin–orbit coupling is left out, which can move the gradients at and beside Te. In our tests it moved some heavy elements' by next to nothing, and Bi's in Bi₂Se₃ by over half.", "The remaining notes are on the crystal's structure and ground state.", "Without spin–orbit coupling, a narrow gap in r²SCAN+rVV10 of a compound of Sb, Te, Hg or Tl can be too wide as well as too narrow."], "values": {"sites": {"Si": {"Vzz_1e21_V_per_m2": 0.36, "asymmetry": 0.55}, "Te1": {"Vzz_1e21_V_per_m2": -55.4, "asymmetry": 0.34}, "Te2": {"Vzz_1e21_V_per_m2": -56.2, "asymmetry": 0.49}, "Te3": {"Vzz_1e21_V_per_m2": -54.8, "asymmetry": 0.5}, "S": {"Vzz_1e21_V_per_m2": -12.7, "asymmetry": 0.76, "Vzz_axis": "at 89° to its shortest bond (to Si)", "isotope": "33S", "quadrupole_coupling_size_MHz": 21.4, "highest_NQR_line_MHz": 11.7}}}, "structure": {"cell": {"a": 11.691, "b": 6.172, "c": 6.511, "beta": 122.79}, "sites": [["Si", "4b", 0, 0.2403, 0], ["Te", "2a", 0.1334, 0, 0.366], ["Te", "2a", 0.3617, 0, 0.0793], ["Te", "2a", 0.6264, 0, 0.8926], ["S", "2a", 0.894, 0, 0.717]], "relaxed_in": "r²SCAN+rVV10", "starting_structure": "a calculated one from the Open Quantum Materials Database"}, "ground_state": {"method": "r²SCAN+rVV10", "program": "dft", "energy_above_hull_meV_per_atom": 52, "magnetic_order": "none"}, "notes_on_the_results": {"notes": ["By Löwdin's projections, S's p orbital along the axis of Vzz holds 1.76 electrons, and the two across it 1.39 each on average. These counts move charge from anions to cations, so they compare only between sites with like neighbours, and to about 0.03 electron. In our tests such counts followed large changes of a gradient, but not always those of about 10%."]}, "run_times": {"this_property": ["r²SCAN+rVV10 single point with electric field gradients (6 atoms, 200 k-points): 19 s on 4 vCPUs (AMD EPYC).", "r²SCAN+rVV10 single point (6 atoms, 200 k-points): 22 s on 4 vCPUs (AMD EPYC).", "Together these used 2.7 vCPU-minutes."]}}